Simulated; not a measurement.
{"formula": "Ti5O9", "space_group": "P1", "property": "electric field gradients and quadrupole couplings", "method": {"name": "r²SCAN+U (U = 1.4 eV on Ti)", "program": "dft", "known_error": "In our tests on 74 crystals, none a known magnet or with a U, 83 quadrupole couplings lay typically 10% from the measured ones, but small ones can be far off, and in four salts with nearly degenerate d orbitals Fe's Mössbauer splittings were mostly 1.6 to 3 times too large."}, "notes": ["The gradients are for atoms at rest. Vzz is the tensor's principal value of largest size. A coupling is the size of eQVzz/h, for the isotope's tabulated quadrupole moment Q (Stone, IAEA, INDC(NDS)-0833, 2021). A site's number counts its element's sites in the structure's order.", "The gradients are those of the magnetic state, whose order, uneven filling of the orbitals or slight distortion can give a site a gradient or an asymmetry that the structure's symmetry forbids. Where it makes a site's atoms differ, the largest is given. An NQR line leaves out the hyperfine field of that order, which would split it.", "The remaining notes are on the crystal's structure and ground state.", "A real form can lie above another if it is made at high pressure or temperature. DFT can also misrank two forms, as r²SCAN puts rutile above anatase, and hcp Co above bcc.", "r²SCAN+U can choose the wrong magnetic order, or give one to a crystal that really has none.", "A U can give moments to a compound with one d electron that really has none, as it does the metal SrVO₃, and VO₂, whose ions really pair."], "caution": "Some of these results are doubtful; see the notes after them.", "values": {"sites": {"Ti1": {"Vzz_1e21_V_per_m2": 3.35, "asymmetry": 0.57, "Vzz_axis": "at 70° to its shortest bond (to O)", "isotope": "49Ti", "quadrupole_coupling_size_MHz": 20.0, "highest_NQR_line_MHz": 4.15}, "Ti2": {"Vzz_1e21_V_per_m2": 6.07, "asymmetry": 0.4, "Vzz_axis": "at 65° to its shortest bond (to O)", "isotope": "49Ti", "quadrupole_coupling_size_MHz": 36.3, "highest_NQR_line_MHz": 7.64}, "Ti3": {"Vzz_1e21_V_per_m2": -2.47, "asymmetry": 0.62, "Vzz_axis": "at 61° to its shortest bond (to O)", "isotope": "49Ti", "quadrupole_coupling_size_MHz": 14.7, "highest_NQR_line_MHz": 3.03}, "Ti4": {"Vzz_1e21_V_per_m2": 2.68, "asymmetry": 0.89, "Vzz_axis": "at 80° to its shortest bond (to O)", "isotope": "49Ti", "quadrupole_coupling_size_MHz": 16.0, "highest_NQR_line_MHz": 3.14}, "Ti5": {"Vzz_1e21_V_per_m2": 4.47, "asymmetry": 0.55, "Vzz_axis": "at 25° to its shortest bond (to O)", "isotope": "49Ti", "quadrupole_coupling_size_MHz": 26.7, "highest_NQR_line_MHz": 5.54}, "Ti6": {"Vzz_1e21_V_per_m2": -2.95, "asymmetry": 0.59, "Vzz_axis": "at 59° to its shortest bond (to O)", "isotope": "49Ti", "quadrupole_coupling_size_MHz": 17.6, "highest_NQR_line_MHz": 3.64}, "Ti7": {"Vzz_1e21_V_per_m2": 6.34, "asymmetry": 0.22, "Vzz_axis": "at 65° to its shortest bond (to O)", "isotope": "49Ti", "quadrupole_coupling_size_MHz": 37.8, "highest_NQR_line_MHz": 8.07}, "Ti8": {"Vzz_1e21_V_per_m2": 2.25, "asymmetry": 0.2, "Vzz_axis": "at 57° to its shortest bond (to O)", "isotope": "49Ti", "quadrupole_coupling_size_MHz": 13.4, "highest_NQR_line_MHz": 2.87}, "Ti9": {"Vzz_1e21_V_per_m2": 2.59, "asymmetry": 0.7, "Vzz_axis": "at 52° to its shortest bond (to O)", "isotope": "49Ti", "quadrupole_coupling_size_MHz": 15.4, "highest_NQR_line_MHz": 3.14}, "Ti10": {"Vzz_1e21_V_per_m2": 5.73, "asymmetry": 0.21, "Vzz_axis": "at 15° to its shortest bond (to O)", "isotope": "49Ti", "quadrupole_coupling_size_MHz": 34.2, "highest_NQR_line_MHz": 7.3}, "O1": {"Vzz_1e21_V_per_m2": 2.08, "asymmetry": 0.76, "isotope": "17O", "quadrupole_coupling_size_MHz": 1.29, "highest_NQR_line_MHz": 0.355}, "O2": {"Vzz_1e21_V_per_m2": -2.46, "asymmetry": 0.88, "isotope": "17O", "quadrupole_coupling_size_MHz": 1.52, "highest_NQR_line_MHz": 0.411}, "O3": {"Vzz_1e21_V_per_m2": -2.17, "asymmetry": 0.72, "isotope": "17O", "quadrupole_coupling_size_MHz": 1.35, "highest_NQR_line_MHz": 0.373}, "O4": {"Vzz_1e21_V_per_m2": -3.34, "asymmetry": 0.46, "isotope": "17O", "quadrupole_coupling_size_MHz": 2.07, "highest_NQR_line_MHz": 0.597}, "O5": {"Vzz_1e21_V_per_m2": -2.52, "asymmetry": 0.37, "isotope": "17O", "quadrupole_coupling_size_MHz": 1.56, "highest_NQR_line_MHz": 0.456}, "O6": {"Vzz_1e21_V_per_m2": -2.31, "asymmetry": 0.8, "isotope": "17O", "quadrupole_coupling_size_MHz": 1.43, "highest_NQR_line_MHz": 0.39}, "O7": {"Vzz_1e21_V_per_m2": -2.04, "asymmetry": 0.79, "isotope": "17O", "quadrupole_coupling_size_MHz": 1.26, "highest_NQR_line_MHz": 0.346}, "O8": {"Vzz_1e21_V_per_m2": -2.41, "asymmetry": 0.91, "isotope": "17O", "quadrupole_coupling_size_MHz": 1.49, "highest_NQR_line_MHz": 0.4}, "O9": {"Vzz_1e21_V_per_m2": -2.17, "asymmetry": 0.98, "isotope": "17O", "quadrupole_coupling_size_MHz": 1.34, "highest_NQR_line_MHz": 0.356}, "O10": {"Vzz_1e21_V_per_m2": -3.37, "asymmetry": 0.33, "isotope": "17O", "quadrupole_coupling_size_MHz": 2.08, "highest_NQR_line_MHz": 0.613}, "O11": {"Vzz_1e21_V_per_m2": -2.68, "asymmetry": 0.35, "isotope": "17O", "quadrupole_coupling_size_MHz": 1.66, "highest_NQR_line_MHz": 0.487}, "O12": {"Vzz_1e21_V_per_m2": -2.34, "asymmetry": 0.49, "isotope": "17O", "quadrupole_coupling_size_MHz": 1.45, "highest_NQR_line_MHz": 0.416}, "O13": {"Vzz_1e21_V_per_m2": -2.43, "asymmetry": 0.2, "isotope": "17O", "quadrupole_coupling_size_MHz": 1.5, "highest_NQR_line_MHz": 0.447}, "O14": {"Vzz_1e21_V_per_m2": -2.06, "asymmetry": 0.39, "isotope": "17O", "quadrupole_coupling_size_MHz": 1.27, "highest_NQR_line_MHz": 0.371}, "O15": {"Vzz_1e21_V_per_m2": -1.84, "asymmetry": 0.68, "isotope": "17O", "quadrupole_coupling_size_MHz": 1.14, "highest_NQR_line_MHz": 0.318}, "O16": {"Vzz_1e21_V_per_m2": -2.78, "asymmetry": 0.5, "isotope": "17O", "quadrupole_coupling_size_MHz": 1.72, "highest_NQR_line_MHz": 0.494}, "O17": {"Vzz_1e21_V_per_m2": -3.67, "asymmetry": 0.28, "isotope": "17O", "quadrupole_coupling_size_MHz": 2.27, "highest_NQR_line_MHz": 0.671}, "O18": {"Vzz_1e21_V_per_m2": 2.59, "asymmetry": 0.95, "isotope": "17O", "quadrupole_coupling_size_MHz": 1.6, "highest_NQR_line_MHz": 0.427}}}, "structure": {"cell": {"a": 5.627, "b": 7.11, "c": 8.55, "alpha": 69.9, "beta": 74.65, "gamma": 71.39}, "sites": [["Ti", "1a", 0, 0, 0], ["Ti", "1a", 0.0164, 0.4991, 0.0012], ["Ti", "1a", 0.0895, 0.4674, 0.626], ["Ti", "1a", 0.0865, 0.9707, 0.6312], ["Ti", "1a", 0.3768, 0.1688, 0.2169], ["Ti", "1a", 0.3859, 0.6708, 0.2201], ["Ti", "1a", 0.4479, 0.1468, 0.8485], ["Ti", "1a", 0.4659, 0.6421, 0.8515], ["Ti", "1a", 0.731, 0.3192, 0.4185], ["Ti", "1a", 0.7306, 0.8216, 0.4279], ["O", "1a", 0.014, 0.31, 0.2325], ["O", "1a", 0.111, 0.6671, 0.4088], ["O", "1a", 0.1454, 0.6933, 0.0625], ["O", "1a", 0.1468, 0.6736, 0.7442], ["O", "1a", 0.3174, 0.9668, 0.1046], ["O", "1a", 0.3182, 0.9485, 0.79], ["O", "1a", 0.3537, 0.9715, 0.4517], ["O", "1a", 0.421, 0.3573, 0.9633], ["O", "1a", 0.4428, 0.3362, 0.6179], ["O", "1a", 0.482, 0.3661, 0.2887], ["O", "1a", 0.6436, 0.6262, 0.3433], ["O", "1a", 0.6473, 0.6306, 0.0061], ["O", "1a", 0.7201, 0.6275, 0.6697], ["O", "1a", 0.7516, 0.0158, 0.1843], ["O", "1a", 0.816, 0.0149, 0.8467], ["O", "1a", 0.8204, 0.0201, 0.509], ["O", "1a", 0.9863, 0.2836, 0.5643], ["O", "1a", 1.0444, 0.2927, 0.8801]], "relaxed_in": "r²SCAN+U (U = 1.4 eV on Ti)", "starting_structure": "a measured one from the Crystallography Open Database"}, "ground_state": {"method": "r²SCAN+U", "program": "dft", "energy_above_hull_meV_per_atom": 9, "magnetic_order": "ferromagnetic", "kind_of_order_is_decided_in_this_method": false}, "notes_on_the_results": {"notes": ["Where the asymmetry is near 1, Vzz's sign and axis say little.", "The remaining notes are on the crystal's structure and ground state.", "Started from a learned potential's guess instead, DFT relaxes the crystal into another form, with space group P1 and 10.71 Å³ per atom, which is 9 meV per atom lower.", "The crystal lies 9 meV per atom above another structure of this formula, in space group P-1.", "The magnetic order is undecided, since the lowest states are too close to rank with confidence.", "The magnetic order is in doubt, since the runs that ranked the orders may have filled the orbitals differently.", "The electrons with a U may settle in several states, and this is the lowest that a search found in this cell."]}, "run_times": {"this_property": ["r²SCAN+U single point with electric field gradients (28 atoms, 140 k-points, spin-polarised): 2.2 min on 16 vCPUs (AMD EPYC)."]}}